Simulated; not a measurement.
{"material": "amorphous Zn₀.₉Si₀.₁O₁.₁ on 4H-SiC", "family": "amorphous insulators on GaN and silicon carbide", "design": {"channel": "4H-SiC", "host": "Zn", "guest": "Si", "share": 0.1, "nitrogen": 0}, "what": "one periodic stack of amorphous Zn₀.₉Si₀.₁O₁.₁ and 4H-SiC(0001), with two interfaces", "formula": "Zn55C120H24O79Si126", "method": "Quenched from the melt with the learned potential PET-MAD, and partly relaxed in r²SCAN with the channel's inner planes held. The barriers use this stack's line-up, HSE06 edges for the channel, and dielectric-dependent PBE0 edges for the vibrating glass. The channel is two mirrored halves, whose backs are capped with hydrogen and face each other across a gap.", "check_against_measurements": {"summary": "Barriers for holes were compared with 18 photoemission values from three groups, mostly of simple oxides on GaN. A change of insulator within one group's values was 0.63 eV off, against 1.03 eV for predicting no change, but among the metal oxides alone it was hardly better than predicting no change. Barriers for electrons failed the same check (1.6 eV off, no better than no change), and oxynitrides, the interface's own dipole and the other properties are unchecked.", "properties": {"barrier for holes": {"bar": "missed, with an error in a change of 0.63 eV, where 0.5 was allowed and predicting no change gives 1.03", "least_change_taken_as_resolved": "0.65 eV"}}, "failed": {"barrier for electrons": "an error in a change of 1.63 eV, against a bar of 0.50 and 1.60 for predicting no change"}}, "known_limit": "Against 12 measured cases on GaN and SiC, ten of this method's conduction edges were within about 0.8 eV, as often high as low. MgO's was about 3 eV too low, and that of an oxide of Al and Ti 1.5 eV too high. So a change in the barrier for electrons between insulators was no better than predicting none.", "caveats": ["By our own rule, a cell is partly crystallised if its cations' strongest Bragg peak is over half a perfect crystal's. Glassy ones have 0.15 to 0.4 of it, and some lie between.", "The hybrid's gaps of these glasses can miss those of real films by about 2 eV either way. Silica's is 9.9 eV against a measured 8.9 (Afanas'ev and Stesmans, 2000), and MgO's barriers on GaN are 2.3 eV for holes and 0.1 for electrons, against a measured 1.2 and 2.8 (Supardan and colleagues, 2019)."], "quench_ps": 14.4, "partly_crystallised": false, "strongest_bragg_peak_of_the_cations": 0.268, "barriers_ev": {"electrons": -1.289, "holes": 1.898}, "r2scan_gap_at_one_k_point_ev": 1.25, "largest_force_left_ev_angstrom": 0.08, "structure_from_learned_potential": {"lattice_angstrom": [[9.228, 5.328, 0.0], [-9.228, 5.328, 0.0], [0.0, 0.0, 48.128]], "sites_fractional": [["Si", 0.0002, 0.5072, 0.5694], ["Si", 0.167, 0.8396, 0.5697], ["Si", 0.9971, 0.0022, 0.5695], ["Si", 0.1611, 0.3347, 0.5701], ["Si", 0.3316, 0.6687, 0.5689], ["Si", 0.3318, 0.1701, 0.5701], ["Si", 0.4986, 0.5026, 0.5701], ["Si", 0.6658, 0.8377, 0.5704], ["Si", 0.501, 0.005, 0.5696], ["Si", 0.6668, 0.339, 0.5698], ["Si", 0.8339, 0.6713, 0.5689], ["Si", 0.839, 0.1741, 0.5699], ["C", 0.1663, 0.6719, 0.5564], ["C", 0.3346, 0.0051, 0.5565], ["C", 0.1651, 0.1695, 0.5569], ["C", 0.3305, 0.4999, 0.557], ["C", 0.5003, 0.8371, 0.5566], ["C", 0.4986, 0.3359, 0.5567], ["C", 0.665, 0.6705, 0.5567], ["C", 0.8318, 0.0038, 0.5567], ["C", 0.6697, 0.1715, 0.5574], ["C", 0.833, 0.5036, 0.5563], ["C", 0.0006, 0.8376, 0.5562], ["C", 0.0001, 0.3395, 0.5563], ["Si", 0.1664, 0.6677, 0.5172], ["Si", 0.3335, 0.0009, 0.5173], ["Si", 0.1666, 0.1672, 0.5175], ["Si", 0.3327, 0.4995, 0.5175], ["Si", 0.5003, 0.8341, 0.5173], ["Si", 0.4995, 0.3337, 0.5174], ["Si", 0.6661, 0.6674, 0.5174], ["Si", 0.8327, 0.0003, 0.5174], ["Si", 0.6673, 0.1674, 0.5176], ["Si", 0.8332, 0.5004, 0.5172], ["Si", 0.0003, 0.8341, 0.5172], ["Si", 0.0, 0.3344, 0.5171], ["C", 0.1667, 0.5, 0.5041], ["C", 0.3333, 0.8333, 0.5041], ["C", 0.1667, 1.0, 0.5041], ["C", 0.3333, 0.3333, 0.5041], ["C", 0.5, 0.6667, 0.5041], ["C", 0.5, 0.1667, 0.5041], ["C", 0.6667, 0.5, 0.5041], ["C", 0.8333, 0.8333, 0.5041], ["C", 0.6667, 1.0, 0.5041], ["C", 0.8333, 0.3333, 0.5041], ["C", 0.0, 0.6667, 0.5041], ["C", 0.0, 0.1667, 0.5041], ["Si", 0.1667, 0.5, 0.4648], ["Si", 0.3333, 0.8333, 0.4648], ["Si", 0.1667, 1.0, 0.4648], ["Si", 0.3333, 0.3333, 0.4648], ["Si", 0.5, 0.6667, 0.4648], ["Si", 0.5, 0.1667, 0.4648], ["Si", 0.6667, 0.5, 0.4648], ["Si", 0.8333, 0.8333, 0.4648], ["Si", 0.6667, 1.0, 0.4648], ["Si", 0.8333, 0.3333, 0.4648], ["Si", 0.0, 0.6667, 0.4648], ["Si", 0.0, 0.1667, 0.4648], ["C", 0.1667, 0.6667, 0.4517], ["C", 0.3333, 0.0, 0.4517], ["C", 0.1667, 0.1667, 0.4517], ["C", 0.3333, 0.5, 0.4517], ["C", 0.5, 0.8333, 0.4517], ["C", 0.5, 0.3333, 0.4517], ["C", 0.6667, 0.6667, 0.4517], ["C", 0.8333, 0.0, 0.4517], ["C", 0.6667, 0.1667, 0.4517], ["C", 0.8333, 0.5, 0.4517], ["C", 0.0, 0.8333, 0.4517], ["C", 0.0, 0.3333, 0.4517], ["Si", 0.1667, 0.6667, 0.4124], ["Si", 0.3333, 0.0, 0.4124], ["Si", 0.1667, 0.1667, 0.4124], ["Si", 0.3333, 0.5, 0.4124], ["Si", 0.5, 0.8333, 0.4124], ["Si", 0.5, 0.3333, 0.4124], ["Si", 0.6667, 0.6667, 0.4124], ["Si", 0.8333, 0.0, 0.4124], ["Si", 0.6667, 0.1667, 0.4124], ["Si", 0.8333, 0.5, 0.4124], ["Si", 0.0, 0.8333, 0.4124], ["Si", 0.0, 0.3333, 0.4124], ["C", 1.0, 0.5, 0.3995], ["C", 0.1667, 0.8333, 0.3995], ["C", 0.0, 0.0, 0.3995], ["C", 0.1667, 0.3333, 0.3995], ["C", 0.3333, 0.6667, 0.3995], ["C", 0.3333, 0.1667, 0.3995], ["C", 0.5, 0.5, 0.3995], ["C", 0.6667, 0.8333, 0.3995], ["C", 0.5, 1.0, 0.3995], ["C", 0.6667, 0.3333, 0.3995], ["C", 0.8333, 0.6667, 0.3995], ["C", 0.8333, 0.1667, 0.3995], ["Si", 1.0, 0.5, 0.3601], ["Si", 0.1667, 0.8333, 0.3601], ["Si", 0.0, 0.0, 0.3601], ["Si", 0.1667, 0.3333, 0.3601], ["Si", 0.3333, 0.6667, 0.3601], ["Si", 0.3333, 0.1667, 0.3601], ["Si", 0.5, 0.5, 0.3601], ["Si", 0.6667, 0.8333, 0.3601], ["Si", 0.5, 1.0, 0.3601], ["Si", 0.6667, 0.3333, 0.3601], ["Si", 0.8333, 0.6667, 0.3601], ["Si", 0.8333, 0.1667, 0.3601], ["C", 0.1667, 0.6667, 0.347], ["C", 0.3333, 0.0, 0.347], ["C", 0.1667, 0.1667, 0.347], ["C", 0.3333, 0.5, 0.347], ["C", 0.5, 0.8333, 0.347], ["C", 0.5, 0.3333, 0.347], ["C", 0.6667, 0.6667, 0.347], ["C", 0.8333, 0.0, 0.347], ["C", 0.6667, 0.1667, 0.347], ["C", 0.8333, 0.5, 0.347], ["C", 0.0, 0.8333, 0.347], ["C", 0.0, 0.3333, 0.347], ["H", 0.1667, 0.6667, 0.3248], ["H", 0.3333, 0.0, 0.3248], ["H", 0.1667, 0.1667, 0.3248], ["H", 0.3333, 0.5, 0.3248], ["H", 0.5, 0.8333, 0.3248], ["H", 0.5, 0.3333, 0.3248], ["H", 0.6667, 0.6667, 0.3248], ["H", 0.8333, 0.0, 0.3248], ["H", 0.6667, 0.1667, 0.3248], ["H", 0.8333, 0.5, 0.3248], ["H", 0.0, 0.8333, 0.3248], ["H", 0.0, 0.3333, 0.3248], ["Si", 0.0023, 0.5014, 0.0007], ["Si", 0.1671, 0.8367, 0.9996], ["Si", 0.9942, 0.9984, 0.0011], ["Si", 0.1637, 0.3337, 0.0006], ["Si", 0.3375, 0.6696, 0.998], ["Si", 0.3326, 0.1676, 0.0001], ["Si", 0.4975, 0.5012, 0.9998], ["Si", 0.672, 0.837, 0.9997], ["Si", 0.501, 0.0027, 0.9988], ["Si", 0.6666, 0.3351, 0.9994], ["Si", 0.8329, 0.6692, 0.0011], ["Si", 0.8355, 0.1717, 0.0005], ["C", 0.1699, 0.6698, 0.012], ["C", 0.3347, 0.0017, 0.013], ["C", 0.1643, 0.1663, 0.0128], ["C", 0.3319, 0.5014, 0.0124], ["C", 0.5028, 0.836, 0.0118], ["C", 0.5001, 0.3352, 0.0127], ["C", 0.6654, 0.6673, 0.0134], ["C", 0.8325, 0.004, 0.0137], ["C", 0.6666, 0.1687, 0.0123], ["C", 0.8339, 0.502, 0.0125], ["C", 0.9999, 0.8342, 0.0135], ["C", 0.0, 0.3353, 0.0145], ["Si", 0.1678, 0.6674, 0.0518], ["Si", 0.3338, 0.0002, 0.0521], ["Si", 0.1661, 0.1665, 0.0523], ["Si", 0.3331, 0.5006, 0.052], ["Si", 0.5004, 0.8338, 0.0516], ["Si", 0.5001, 0.3337, 0.0521], ["Si", 0.6661, 0.6667, 0.0524], ["Si", 0.833, 0.0008, 0.0526], ["Si", 0.6663, 0.1667, 0.052], ["Si", 0.8333, 0.5002, 0.0522], ["Si", 0.0002, 0.8334, 0.0526], ["Si", 0.0, 0.3335, 0.0529], ["C", 0.1667, 0.5, 0.0653], ["C", 0.3333, 0.8333, 0.0653], ["C", 0.1667, 1.0, 0.0653], ["C", 0.3333, 0.3333, 0.0653], ["C", 0.5, 0.6667, 0.0653], ["C", 0.5, 0.1667, 0.0653], ["C", 0.6667, 0.5, 0.0653], ["C", 0.8333, 0.8333, 0.0653], ["C", 0.6667, 1.0, 0.0653], ["C", 0.8333, 0.3333, 0.0653], ["C", 0.0, 0.6667, 0.0653], ["C", 0.0, 0.1667, 0.0653], ["Si", 0.1667, 0.5, 0.1046], ["Si", 0.3333, 0.8333, 0.1046], ["Si", 0.1667, 1.0, 0.1046], ["Si", 0.3333, 0.3333, 0.1046], ["Si", 0.5, 0.6667, 0.1046], ["Si", 0.5, 0.1667, 0.1046], ["Si", 0.6667, 0.5, 0.1046], ["Si", 0.8333, 0.8333, 0.1046], ["Si", 0.6667, 1.0, 0.1046], ["Si", 0.8333, 0.3333, 0.1046], ["Si", 0.0, 0.6667, 0.1046], ["Si", 0.0, 0.1667, 0.1046], ["C", 0.1667, 0.6667, 0.1177], ["C", 0.3333, 0.0, 0.1177], ["C", 0.1667, 0.1667, 0.1177], ["C", 0.3333, 0.5, 0.1177], ["C", 0.5, 0.8333, 0.1177], ["C", 0.5, 0.3333, 0.1177], ["C", 0.6667, 0.6667, 0.1177], ["C", 0.8333, 0.0, 0.1177], ["C", 0.6667, 0.1667, 0.1177], ["C", 0.8333, 0.5, 0.1177], ["C", 0.0, 0.8333, 0.1177], ["C", 0.0, 0.3333, 0.1177], ["Si", 0.1667, 0.6667, 0.157], ["Si", 0.3333, 0.0, 0.157], ["Si", 0.1667, 0.1667, 0.157], ["Si", 0.3333, 0.5, 0.157], ["Si", 0.5, 0.8333, 0.157], ["Si", 0.5, 0.3333, 0.157], ["Si", 0.6667, 0.6667, 0.157], ["Si", 0.8333, 0.0, 0.157], ["Si", 0.6667, 0.1667, 0.157], ["Si", 0.8333, 0.5, 0.157], ["Si", 0.0, 0.8333, 0.157], ["Si", 0.0, 0.3333, 0.157], ["C", 1.0, 0.5, 0.1699], ["C", 0.1667, 0.8333, 0.1699], ["C", 0.0, 0.0, 0.1699], ["C", 0.1667, 0.3333, 0.1699], ["C", 0.3333, 0.6667, 0.1699], ["C", 0.3333, 0.1667, 0.1699], ["C", 0.5, 0.5, 0.1699], ["C", 0.6667, 0.8333, 0.1699], ["C", 0.5, 1.0, 0.1699], ["C", 0.6667, 0.3333, 0.1699], ["C", 0.8333, 0.6667, 0.1699], ["C", 0.8333, 0.1667, 0.1699], ["Si", 1.0, 0.5, 0.2093], ["Si", 0.1667, 0.8333, 0.2093], ["Si", 0.0, 0.0, 0.2093], ["Si", 0.1667, 0.3333, 0.2093], ["Si", 0.3333, 0.6667, 0.2093], ["Si", 0.3333, 0.1667, 0.2093], ["Si", 0.5, 0.5, 0.2093], ["Si", 0.6667, 0.8333, 0.2093], ["Si", 0.5, 1.0, 0.2093], ["Si", 0.6667, 0.3333, 0.2093], ["Si", 0.8333, 0.6667, 0.2093], ["Si", 0.8333, 0.1667, 0.2093], ["C", 0.1667, 0.6667, 0.2224], ["C", 0.3333, 0.0, 0.2224], ["C", 0.1667, 0.1667, 0.2224], ["C", 0.3333, 0.5, 0.2224], ["C", 0.5, 0.8333, 0.2224], ["C", 0.5, 0.3333, 0.2224], ["C", 0.6667, 0.6667, 0.2224], ["C", 0.8333, 0.0, 0.2224], ["C", 0.6667, 0.1667, 0.2224], ["C", 0.8333, 0.5, 0.2224], ["C", 0.0, 0.8333, 0.2224], ["C", 0.0, 0.3333, 0.2224], ["H", 0.1667, 0.6667, 0.2446], ["H", 0.3333, 0.0, 0.2446], ["H", 0.1667, 0.1667, 0.2446], ["H", 0.3333, 0.5, 0.2446], ["H", 0.5, 0.8333, 0.2446], ["H", 0.5, 0.3333, 0.2446], ["H", 0.6667, 0.6667, 0.2446], ["H", 0.8333, 0.0, 0.2446], ["H", 0.6667, 0.1667, 0.2446], ["H", 0.8333, 0.5, 0.2446], ["H", 0.0, 0.8333, 0.2446], ["H", 0.0, 0.3333, 0.2446], ["Zn", 0.0602, 0.7686, 0.9057], ["O", 0.1417, 0.331, 0.9665], ["O", 0.6994, 0.6599, 0.6533], ["O", 0.2691, 0.8467, 0.9083], ["O", 0.4561, 0.833, 0.6508], ["O", 0.1163, 0.1948, 0.6469], ["O", 0.6101, 0.5289, 0.8614], ["Zn", 0.6437, 0.8177, 0.7846], ["O", 0.5208, 0.3654, 0.8103], ["O", 0.1342, 0.0779, 0.7341], ["Zn", 0.1624, 0.3432, 0.8331], ["O", 0.244, 0.1266, 0.9138], ["Si", 0.001, 0.3389, 0.9531], ["Zn", 0.2364, 0.6196, 0.8187], ["O", 0.6199, 0.1623, 0.6529], ["O", 0.1422, 0.6651, 0.651], ["Si", 0.0286, 0.1432, 0.7272], ["Zn", 0.1522, 0.0058, 0.6248], ["O", 0.5592, 0.1796, 0.9026], ["O", 0.4653, 0.3328, 0.6541], ["O", 0.1744, 0.8522, 0.6037], ["Zn", 0.7731, 0.1035, 0.7758], ["Zn", 0.0684, 0.7709, 0.7915], ["Zn", 0.4858, 0.614, 0.8578], ["O", 0.6664, 0.8426, 0.6054], ["Zn", 0.6164, 0.9494, 0.8337], ["Zn", 0.2067, 0.1866, 0.8791], ["O", 0.4438, 0.2585, 0.719], ["Zn", 0.4144, 0.9535, 0.7855], ["Zn", 0.7982, 0.6356, 0.7684], ["Zn", 0.4455, 0.4861, 0.7933], ["O", 0.9006, 0.0329, 0.7065], ["O", 0.5355, 0.8105, 0.8623], ["O", 0.5009, 0.0053, 0.9644], ["O", 0.759, 0.2767, 0.7733], ["O", 0.3551, 0.529, 0.8257], ["O", 0.2979, 0.0075, 0.6645], ["Zn", 0.1438, 0.0011, 0.9454], ["Zn", 0.6648, 0.503, 0.9463], ["Zn", 0.1289, 0.8247, 0.6723], ["Zn", 0.8432, 0.6583, 0.6782], ["Si", 0.83, 0.8193, 0.9477], ["Zn", 0.9795, 0.0292, 0.6704], ["Zn", 0.833, 0.8252, 0.6253], ["O", 0.3522, 0.6799, 0.9638], ["O", 0.97, 0.9748, 0.9673], ["Zn", 0.1212, 0.2993, 0.7801], ["O", 0.9633, 0.8581, 0.9249], ["Si", 0.9956, 0.2253, 0.6294], ["Zn", 0.351, 0.7552, 0.881], ["Zn", 0.6696, 0.0324, 0.6281], ["Zn", 0.3384, 0.1818, 0.8189], ["O", 0.8503, 0.0932, 0.651], ["Zn", 0.9995, 0.6892, 0.8468], ["O", 0.3834, 0.1202, 0.7807], ["O", 0.1506, 0.181, 0.8099], ["O", 0.4855, 0.0147, 0.8244], ["O", 0.1334, 0.2936, 0.7106], ["Zn", 0.6841, 0.5135, 0.6244], ["Zn", 0.9831, 0.9801, 0.8079], ["Zn", 0.3219, 0.8261, 0.6217], ["Si", 0.005, 0.5234, 0.6366], ["O", 0.4921, 0.4999, 0.9657], ["O", 0.91, 0.6482, 0.8822], ["O", 0.3266, 0.1697, 0.6047], ["O", 0.1388, 0.3237, 0.6044], ["O", 0.8262, 0.6771, 0.9664], ["Zn", 0.7325, 0.3363, 0.673], ["O", 0.6479, 0.4502, 0.7519], ["Zn", 0.076, 0.8764, 0.736], ["O", 0.1333, 0.3033, 0.8707], ["O", 0.2175, 0.576, 0.7066], ["Zn", 0.9276, 0.4507, 0.7913], ["Zn", 0.5866, 0.2811, 0.7825], ["O", 0.58, 0.0055, 0.7051], ["Zn", 0.5209, 0.5277, 0.672], ["O", 0.2438, 0.7722, 0.7967], ["O", 0.0858, 0.8872, 0.8277], ["Zn", 0.316, 0.199, 0.7527], ["Zn", 0.7331, 0.6376, 0.8925], ["Zn", 0.5983, 0.1736, 0.9398], ["O", 0.8537, 0.1963, 0.9663], ["O", 0.6634, 0.3454, 0.6036], ["O", 0.7023, 0.4641, 0.699], ["O", 0.5031, 0.0109, 0.6039], ["O", 0.3653, 0.533, 0.6532], ["O", 0.6472, 0.6507, 0.7922], ["Zn", 0.362, 0.0472, 0.8944], ["Zn", 0.5349, 0.3282, 0.8801], ["O", 0.961, 0.5616, 0.7554], ["Zn", 0.3711, 0.1899, 0.6824], ["O", 0.9614, 0.1712, 0.7557], ["O", 0.6677, 0.3391, 0.9653], ["O", 0.3559, 0.1645, 0.8603], ["O", 0.8347, 0.6737, 0.6024], ["Zn", 0.4521, 0.919, 0.7335], ["O", 0.0066, 0.7369, 0.7044], ["O", 0.3122, 0.3871, 0.7622], ["Zn", 0.2827, 0.9038, 0.8344], ["O", 0.3314, 0.6695, 0.6023], ["O", 0.8597, 0.1837, 0.6045], ["O", 0.0052, 0.3463, 0.9207], ["O", 0.7, 0.8397, 0.9661], ["O", 0.995, 0.8771, 0.6533], ["O", 0.361, 0.5995, 0.9024], ["O", 0.1697, 0.8448, 0.9658], ["Zn", 0.4816, 0.6374, 0.9358], ["O", 0.497, 0.5043, 0.6043], ["O", 0.7862, 0.9855, 0.8082], ["O", 0.572, 0.9298, 0.7672], ["Zn", 0.4701, 0.9914, 0.6733], ["O", 0.5384, 0.4294, 0.9146], ["O", 0.9888, 0.0006, 0.6033], ["O", 0.0781, 0.42, 0.8049], ["O", 0.9563, 0.8343, 0.7708], ["Si", 0.5741, 0.4282, 0.7212], ["Zn", 0.3265, 0.8319, 0.9466], ["Zn", 0.3136, 0.3519, 0.6306], ["O", 0.323, 0.1637, 0.9665], ["Zn", 0.3796, 0.2972, 0.9363], ["Zn", 0.6906, 0.5371, 0.8248], ["Zn", 0.7706, 0.1006, 0.6912], ["O", 0.2567, 0.8575, 0.7386], ["O", 0.0023, 0.516, 0.6034], ["Zn", 0.1735, 0.4377, 0.8999], ["Zn", 0.1188, 0.6575, 0.7284], ["Zn", 0.4911, 0.6774, 0.6248], ["O", 0.8597, 0.5104, 0.6505], ["Zn", 0.0556, 0.393, 0.689], ["Zn", 0.5016, 0.1977, 0.626], ["O", 0.8556, 0.3102, 0.7019], ["O", 0.6938, 0.717, 0.9247], ["O", 0.5045, 0.5305, 0.7134], ["O", 0.1986, 0.7092, 0.853], ["Zn", 0.8237, 0.3846, 0.736], ["O", 0.0038, 0.4825, 0.9669], ["Zn", 0.3116, 0.6604, 0.671], ["O", 0.8824, 0.5818, 0.8129], ["O", 0.015, 0.378, 0.647], ["Zn", 0.3058, 0.4703, 0.7257]]}, "structure_after_r2scan": {"lattice_angstrom": [[9.228, 5.328, 0.0], [-9.228, 5.328, 0.0], [0.0, 0.0, 48.128]], "sites_fractional": [["Si", 0.0004, 0.5024, 0.5693], ["Si", 0.1676, 0.8352, 0.5695], ["Si", 0.9969, 0.999, 0.5694], ["Si", 0.1617, 0.3303, 0.5697], ["Si", 0.3315, 0.6643, 0.5687], ["Si", 0.3323, 0.1664, 0.5698], ["Si", 0.4994, 0.4989, 0.5699], ["Si", 0.6661, 0.8335, 0.5703], ["Si", 0.5005, 0.0005, 0.5695], ["Si", 0.667, 0.3346, 0.5697], ["Si", 0.8341, 0.6674, 0.569], ["Si", 0.839, 0.1698, 0.5696], ["C", 0.1663, 0.6678, 0.5564], ["C", 0.3346, 0.0015, 0.5565], ["C", 0.1653, 0.1657, 0.5567], ["C", 0.3311, 0.4965, 0.557], ["C", 0.5001, 0.8332, 0.5567], ["C", 0.4992, 0.3327, 0.5567], ["C", 0.6657, 0.6671, 0.5568], ["C", 0.8317, 0.0001, 0.5566], ["C", 0.6694, 0.1676, 0.5574], ["C", 0.8335, 0.5002, 0.5564], ["C", 0.0007, 0.8344, 0.5564], ["C", 0.0004, 0.3359, 0.5563], ["Si", 0.1663, 0.6669, 0.5172], ["Si", 0.3336, 0.0003, 0.5173], ["Si", 0.1666, 0.1664, 0.5173], ["Si", 0.3327, 0.4988, 0.5174], ["Si", 0.5004, 0.8334, 0.5173], ["Si", 0.4996, 0.3331, 0.5174], ["Si", 0.6662, 0.6668, 0.5174], ["Si", 0.8326, 0.9996, 0.5173], ["Si", 0.6674, 0.1668, 0.5175], ["Si", 0.8333, 0.4999, 0.5172], ["Si", 0.0003, 0.8336, 0.5172], ["Si", 1.0, 0.3338, 0.5171], ["C", 0.1667, 0.5, 0.5041], ["C", 0.3333, 0.8333, 0.5041], ["C", 0.1667, 1.0, 0.5041], ["C", 0.3333, 0.3333, 0.5041], ["C", 0.5, 0.6667, 0.5041], ["C", 0.5, 0.1667, 0.5041], ["C", 0.6667, 0.5, 0.5041], ["C", 0.8333, 0.8333, 0.5041], ["C", 0.6667, 1.0, 0.5041], ["C", 0.8333, 0.3333, 0.5041], ["C", 0.0, 0.6667, 0.5041], ["C", 0.0, 0.1667, 0.5041], ["Si", 0.1667, 0.5, 0.4648], ["Si", 0.3333, 0.8333, 0.4648], ["Si", 0.1667, 1.0, 0.4648], ["Si", 0.3333, 0.3333, 0.4648], ["Si", 0.5, 0.6667, 0.4648], ["Si", 0.5, 0.1667, 0.4648], ["Si", 0.6667, 0.5, 0.4648], ["Si", 0.8333, 0.8333, 0.4648], ["Si", 0.6667, 1.0, 0.4648], ["Si", 0.8333, 0.3333, 0.4648], ["Si", 0.0, 0.6667, 0.4648], ["Si", 0.0, 0.1667, 0.4648], ["C", 0.1667, 0.6667, 0.4517], ["C", 0.3333, 0.0, 0.4517], ["C", 0.1667, 0.1667, 0.4517], ["C", 0.3333, 0.5, 0.4517], ["C", 0.5, 0.8333, 0.4517], ["C", 0.5, 0.3333, 0.4517], ["C", 0.6667, 0.6667, 0.4517], ["C", 0.8333, 0.0, 0.4517], ["C", 0.6667, 0.1667, 0.4517], ["C", 0.8333, 0.5, 0.4517], ["C", 0.0, 0.8333, 0.4517], ["C", 0.0, 0.3333, 0.4517], ["Si", 0.1667, 0.6667, 0.4124], ["Si", 0.3333, 0.0, 0.4124], ["Si", 0.1667, 0.1667, 0.4124], ["Si", 0.3333, 0.5, 0.4124], ["Si", 0.5, 0.8333, 0.4124], ["Si", 0.5, 0.3333, 0.4124], ["Si", 0.6667, 0.6667, 0.4124], ["Si", 0.8333, 0.0, 0.4124], ["Si", 0.6667, 0.1667, 0.4124], ["Si", 0.8333, 0.5, 0.4124], ["Si", 0.0, 0.8333, 0.4124], ["Si", 0.0, 0.3333, 0.4124], ["C", 1.0, 0.5, 0.3995], ["C", 0.1667, 0.8333, 0.3995], ["C", 0.0, 0.0, 0.3995], ["C", 0.1667, 0.3333, 0.3995], ["C", 0.3333, 0.6667, 0.3995], ["C", 0.3333, 0.1667, 0.3995], ["C", 0.5, 0.5, 0.3995], ["C", 0.6667, 0.8333, 0.3995], ["C", 0.5, 1.0, 0.3995], ["C", 0.6667, 0.3333, 0.3995], ["C", 0.8333, 0.6667, 0.3995], ["C", 0.8333, 0.1667, 0.3995], ["Si", 1.0, 0.5, 0.3601], ["Si", 0.1667, 0.8333, 0.3601], ["Si", 0.0, 0.0, 0.3601], ["Si", 0.1667, 0.3333, 0.3601], ["Si", 0.3333, 0.6667, 0.3601], ["Si", 0.3333, 0.1667, 0.3601], ["Si", 0.5, 0.5, 0.3601], ["Si", 0.6667, 0.8333, 0.3601], ["Si", 0.5, 1.0, 0.3601], ["Si", 0.6667, 0.3333, 0.3601], ["Si", 0.8333, 0.6667, 0.3601], ["Si", 0.8333, 0.1667, 0.3601], ["C", 0.1667, 0.6667, 0.347], ["C", 0.3333, 0.0, 0.347], ["C", 0.1667, 0.1667, 0.347], ["C", 0.3333, 0.5, 0.347], ["C", 0.5, 0.8333, 0.347], ["C", 0.5, 0.3333, 0.347], ["C", 0.6667, 0.6667, 0.347], ["C", 0.8333, 0.0, 0.347], ["C", 0.6667, 0.1667, 0.347], ["C", 0.8333, 0.5, 0.347], ["C", 0.0, 0.8333, 0.347], ["C", 0.0, 0.3333, 0.347], ["H", 0.1667, 0.6667, 0.3248], ["H", 0.3333, 0.0, 0.3248], ["H", 0.1667, 0.1667, 0.3248], ["H", 0.3333, 0.5, 0.3248], ["H", 0.5, 0.8333, 0.3248], ["H", 0.5, 0.3333, 0.3248], ["H", 0.6667, 0.6667, 0.3248], ["H", 0.8333, 0.0, 0.3248], ["H", 0.6667, 0.1667, 0.3248], ["H", 0.8333, 0.5, 0.3248], ["H", 0.0, 0.8333, 0.3248], ["H", 0.0, 0.3333, 0.3248], ["Si", 0.0016, 0.4996, 0.0004], ["Si", 0.167, 0.8339, 0.9995], ["Si", 0.9942, 0.9964, 0.0007], ["Si", 0.1628, 0.3312, 0.0004], ["Si", 0.3376, 0.6662, 0.9978], ["Si", 0.3316, 0.1653, 0.0003], ["Si", 0.4979, 0.4981, 0.9997], ["Si", 0.6718, 0.8342, 0.9993], ["Si", 0.5007, 0.0, 0.9988], ["Si", 0.6659, 0.3317, 0.9998], ["Si", 0.8334, 0.6673, 0.0013], ["Si", 0.8339, 0.1695, 0.0004], ["C", 0.1696, 0.6673, 0.0117], ["C", 0.3341, 0.9994, 0.0128], ["C", 0.1635, 0.1645, 0.0126], ["C", 0.3318, 0.4985, 0.0121], ["C", 0.5027, 0.8333, 0.0116], ["C", 0.4997, 0.3327, 0.0127], ["C", 0.6655, 0.6654, 0.0132], ["C", 0.8323, 0.0023, 0.0132], ["C", 0.666, 0.166, 0.0125], ["C", 0.8337, 0.5, 0.0124], ["C", 0.0003, 0.8328, 0.0134], ["C", 0.9993, 0.3333, 0.0142], ["Si", 0.1677, 0.6669, 0.0517], ["Si", 0.3336, 0.9997, 0.052], ["Si", 0.1657, 0.1661, 0.0522], ["Si", 0.333, 0.5, 0.0519], ["Si", 0.5005, 0.8332, 0.0516], ["Si", 0.5, 0.3332, 0.0521], ["Si", 0.666, 0.6663, 0.0523], ["Si", 0.8329, 0.0006, 0.0524], ["Si", 0.6661, 0.1662, 0.0521], ["Si", 0.8333, 0.4999, 0.0522], ["Si", 0.0004, 0.8333, 0.0525], ["Si", 0.9998, 0.3331, 0.0528], ["C", 0.1667, 0.5, 0.0653], ["C", 0.3333, 0.8333, 0.0653], ["C", 0.1667, 1.0, 0.0653], ["C", 0.3333, 0.3333, 0.0653], ["C", 0.5, 0.6667, 0.0653], ["C", 0.5, 0.1667, 0.0653], ["C", 0.6667, 0.5, 0.0653], ["C", 0.8333, 0.8333, 0.0653], ["C", 0.6667, 1.0, 0.0653], ["C", 0.8333, 0.3333, 0.0653], ["C", 0.0, 0.6667, 0.0653], ["C", 0.0, 0.1667, 0.0653], ["Si", 0.1667, 0.5, 0.1046], ["Si", 0.3333, 0.8333, 0.1046], ["Si", 0.1667, 1.0, 0.1046], ["Si", 0.3333, 0.3333, 0.1046], ["Si", 0.5, 0.6667, 0.1046], ["Si", 0.5, 0.1667, 0.1046], ["Si", 0.6667, 0.5, 0.1046], ["Si", 0.8333, 0.8333, 0.1046], ["Si", 0.6667, 1.0, 0.1046], ["Si", 0.8333, 0.3333, 0.1046], ["Si", 0.0, 0.6667, 0.1046], ["Si", 0.0, 0.1667, 0.1046], ["C", 0.1667, 0.6667, 0.1177], ["C", 0.3333, 0.0, 0.1177], ["C", 0.1667, 0.1667, 0.1177], ["C", 0.3333, 0.5, 0.1177], ["C", 0.5, 0.8333, 0.1177], ["C", 0.5, 0.3333, 0.1177], ["C", 0.6667, 0.6667, 0.1177], ["C", 0.8333, 0.0, 0.1177], ["C", 0.6667, 0.1667, 0.1177], ["C", 0.8333, 0.5, 0.1177], ["C", 0.0, 0.8333, 0.1177], ["C", 0.0, 0.3333, 0.1177], ["Si", 0.1667, 0.6667, 0.157], ["Si", 0.3333, 0.0, 0.157], ["Si", 0.1667, 0.1667, 0.157], ["Si", 0.3333, 0.5, 0.157], ["Si", 0.5, 0.8333, 0.157], ["Si", 0.5, 0.3333, 0.157], ["Si", 0.6667, 0.6667, 0.157], ["Si", 0.8333, 0.0, 0.157], ["Si", 0.6667, 0.1667, 0.157], ["Si", 0.8333, 0.5, 0.157], ["Si", 0.0, 0.8333, 0.157], ["Si", 0.0, 0.3333, 0.157], ["C", 1.0, 0.5, 0.1699], ["C", 0.1667, 0.8333, 0.1699], ["C", 0.0, 0.0, 0.1699], ["C", 0.1667, 0.3333, 0.1699], ["C", 0.3333, 0.6667, 0.1699], ["C", 0.3333, 0.1667, 0.1699], ["C", 0.5, 0.5, 0.1699], ["C", 0.6667, 0.8333, 0.1699], ["C", 0.5, 1.0, 0.1699], ["C", 0.6667, 0.3333, 0.1699], ["C", 0.8333, 0.6667, 0.1699], ["C", 0.8333, 0.1667, 0.1699], ["Si", 1.0, 0.5, 0.2093], ["Si", 0.1667, 0.8333, 0.2093], ["Si", 0.0, 0.0, 0.2093], ["Si", 0.1667, 0.3333, 0.2093], ["Si", 0.3333, 0.6667, 0.2093], ["Si", 0.3333, 0.1667, 0.2093], ["Si", 0.5, 0.5, 0.2093], ["Si", 0.6667, 0.8333, 0.2093], ["Si", 0.5, 1.0, 0.2093], ["Si", 0.6667, 0.3333, 0.2093], ["Si", 0.8333, 0.6667, 0.2093], ["Si", 0.8333, 0.1667, 0.2093], ["C", 0.1667, 0.6667, 0.2224], ["C", 0.3333, 0.0, 0.2224], ["C", 0.1667, 0.1667, 0.2224], ["C", 0.3333, 0.5, 0.2224], ["C", 0.5, 0.8333, 0.2224], ["C", 0.5, 0.3333, 0.2224], ["C", 0.6667, 0.6667, 0.2224], ["C", 0.8333, 0.0, 0.2224], ["C", 0.6667, 0.1667, 0.2224], ["C", 0.8333, 0.5, 0.2224], ["C", 0.0, 0.8333, 0.2224], ["C", 0.0, 0.3333, 0.2224], ["H", 0.1667, 0.6667, 0.2446], ["H", 0.3333, 0.0, 0.2446], ["H", 0.1667, 0.1667, 0.2446], ["H", 0.3333, 0.5, 0.2446], ["H", 0.5, 0.8333, 0.2446], ["H", 0.5, 0.3333, 0.2446], ["H", 0.6667, 0.6667, 0.2446], ["H", 0.8333, 0.0, 0.2446], ["H", 0.6667, 0.1667, 0.2446], ["H", 0.8333, 0.5, 0.2446], ["H", 0.0, 0.8333, 0.2446], ["H", 0.0, 0.3333, 0.2446], ["Zn", 0.0636, 0.7599, 0.9077], ["O", 0.1369, 0.3263, 0.9662], ["O", 0.7089, 0.645, 0.655], ["O", 0.2725, 0.8232, 0.908], ["O", 0.4527, 0.8107, 0.6507], ["O", 0.1233, 0.1842, 0.6465], ["O", 0.6165, 0.5026, 0.8619], ["Zn", 0.6452, 0.7825, 0.7856], ["O", 0.5279, 0.3317, 0.8105], ["O", 0.1373, 0.0465, 0.735], ["Zn", 0.1588, 0.3005, 0.8341], ["O", 0.2618, 0.1051, 0.9138], ["Si", 0.9985, 0.3365, 0.953], ["Zn", 0.2391, 0.5786, 0.8196], ["O", 0.6233, 0.142, 0.6526], ["O", 0.143, 0.6463, 0.6512], ["Si", 0.0328, 0.1123, 0.7274], ["Zn", 0.152, 0.9973, 0.6233], ["O", 0.5786, 0.1599, 0.9032], ["O", 0.4707, 0.3153, 0.654], ["O", 0.1759, 0.8447, 0.6036], ["Zn", 0.7765, 0.0684, 0.7764], ["Zn", 0.072, 0.7283, 0.7925], ["Zn", 0.4753, 0.5709, 0.8616], ["O", 0.6668, 0.8356, 0.6055], ["Zn", 0.6197, 0.9116, 0.8345], ["Zn", 0.2211, 0.1601, 0.879], ["O", 0.4492, 0.23, 0.7193], ["Zn", 0.4149, 0.9148, 0.7854], ["Zn", 0.8021, 0.6008, 0.7696], ["Zn", 0.4465, 0.449, 0.7946], ["O", 0.906, 0.0042, 0.7062], ["O", 0.5284, 0.7723, 0.8625], ["O", 0.5031, 0.001, 0.9644], ["O", 0.7626, 0.2416, 0.7732], ["O", 0.3545, 0.4868, 0.8274], ["O", 0.3045, 0.9858, 0.6661], ["Zn", 0.1445, 0.9962, 0.9457], ["Zn", 0.6726, 0.4998, 0.9475], ["Zn", 0.1287, 0.8068, 0.6717], ["Zn", 0.8445, 0.6299, 0.6798], ["Si", 0.8306, 0.8136, 0.9475], ["Zn", 0.993, 0.0189, 0.6702], ["Zn", 0.8344, 0.8159, 0.6262], ["O", 0.3532, 0.6727, 0.9634], ["O", 0.97, 0.9709, 0.9667], ["Zn", 0.1262, 0.2637, 0.7807], ["O", 0.9645, 0.8526, 0.9244], ["Si", 0.9992, 0.2082, 0.6282], ["Zn", 0.348, 0.7229, 0.8821], ["Zn", 0.6746, 0.0198, 0.6266], ["Zn", 0.3482, 0.1471, 0.8197], ["O", 0.8561, 0.0722, 0.6501], ["Zn", 0.0002, 0.6529, 0.8485], ["O", 0.3882, 0.0852, 0.7807], ["O", 0.1564, 0.1441, 0.8102], ["O", 0.4865, 0.9746, 0.8244], ["O", 0.1389, 0.2617, 0.7104], ["Zn", 0.6898, 0.5042, 0.6246], ["Zn", 0.9932, 0.9424, 0.8072], ["Zn", 0.3208, 0.8156, 0.622], ["Si", 0.0066, 0.5049, 0.6365], ["O", 0.4969, 0.4945, 0.9654], ["O", 0.9162, 0.6316, 0.8839], ["O", 0.3284, 0.1639, 0.6046], ["O", 0.1404, 0.3126, 0.604], ["O", 0.8301, 0.6749, 0.9665], ["Zn", 0.7421, 0.3125, 0.6729], ["O", 0.6524, 0.419, 0.7524], ["Zn", 0.0842, 0.8465, 0.7368], ["O", 0.1329, 0.2655, 0.872], ["O", 0.2209, 0.5452, 0.7065], ["Zn", 0.9298, 0.4136, 0.792], ["Zn", 0.591, 0.2474, 0.7823], ["O", 0.5874, 0.9801, 0.705], ["Zn", 0.5257, 0.5106, 0.6721], ["O", 0.2483, 0.729, 0.7965], ["O", 0.093, 0.8491, 0.828], ["Zn", 0.3215, 0.1674, 0.7531], ["Zn", 0.7358, 0.6174, 0.8935], ["Zn", 0.6297, 0.169, 0.9408], ["O", 0.8475, 0.1942, 0.9656], ["O", 0.6637, 0.3366, 0.6035], ["O", 0.7088, 0.4351, 0.6998], ["O", 0.5019, 0.0022, 0.6039], ["O", 0.37, 0.5151, 0.6533], ["O", 0.649, 0.6155, 0.7926], ["Zn", 0.3805, 0.0259, 0.8956], ["Zn", 0.5539, 0.306, 0.8808], ["O", 0.9659, 0.526, 0.7557], ["Zn", 0.3798, 0.1717, 0.6819], ["O", 0.9653, 0.1412, 0.7556], ["O", 0.6668, 0.3316, 0.9655], ["O", 0.3712, 0.1389, 0.8607], ["O", 0.8345, 0.6675, 0.6026], ["Zn", 0.4593, 0.8864, 0.7331], ["O", 0.0126, 0.7125, 0.7045], ["O", 0.3166, 0.3557, 0.7626], ["Zn", 0.2862, 0.861, 0.8347], ["O", 0.3301, 0.6608, 0.6023], ["O", 0.8601, 0.1746, 0.6044], ["O", 0.0013, 0.3411, 0.9204], ["O", 0.7001, 0.8344, 0.9655], ["O", 0.0056, 0.8681, 0.6521], ["O", 0.3638, 0.5626, 0.9014], ["O", 0.1699, 0.8392, 0.9654], ["Zn", 0.4815, 0.6247, 0.9368], ["O", 0.4993, 0.4978, 0.6043], ["O", 0.7891, 0.9504, 0.8084], ["O", 0.5756, 0.894, 0.767], ["Zn", 0.4772, 0.9713, 0.6735], ["O", 0.5582, 0.4131, 0.9147], ["O", 0.9883, 0.9993, 0.6034], ["O", 0.0775, 0.379, 0.8058], ["O", 0.9638, 0.7993, 0.7719], ["Si", 0.5797, 0.3995, 0.7217], ["Zn", 0.3298, 0.828, 0.9474], ["Zn", 0.3204, 0.3379, 0.6297], ["O", 0.3183, 0.1589, 0.9667], ["Zn", 0.4028, 0.2771, 0.9358], ["Zn", 0.6925, 0.5074, 0.8255], ["Zn", 0.7767, 0.0726, 0.6905], ["O", 0.2637, 0.8249, 0.739], ["O", 0.003, 0.5051, 0.6034], ["Zn", 0.1699, 0.4056, 0.9002], ["Zn", 0.1226, 0.6258, 0.7286], ["Zn", 0.4879, 0.6652, 0.6244], ["O", 0.8608, 0.4898, 0.6507], ["Zn", 0.064, 0.3629, 0.688], ["Zn", 0.5061, 0.1831, 0.6254], ["O", 0.8641, 0.2825, 0.7014], ["O", 0.695, 0.7073, 0.9243], ["O", 0.5102, 0.5019, 0.7137], ["O", 0.1961, 0.6665, 0.8533], ["Zn", 0.8304, 0.3493, 0.7361], ["O", 0.0021, 0.4805, 0.9664], ["Zn", 0.3098, 0.6378, 0.6708], ["O", 0.8845, 0.5456, 0.8135], ["O", 0.016, 0.3588, 0.6466], ["Zn", 0.3103, 0.4389, 0.7257]]}, "definitions": "The barrier for holes is the channel's valence edge less the insulator's, and that for electrons is the insulator's conduction edge less the channel's. By our own rule, the glass's valence edge passes over one filled level for every 20 anions, which in oxides usually puts it 0.2 to 0.7 eV under the highest, and with nitrogen can put it further. Its conduction edge passes over up to as many empty levels that are spread over fewer than ten atoms.", "run_times": ["r²SCAN and HSE06 on the channel's crystal (8 atoms): 8 s on 16 vCPUs (Intel Xeon).", "melt, quench and vibrations of the glass with PET-MAD, 6 runs (137 atoms): 2,350 to 3,089 s each on 4 vCPUs (AMD EPYC).", "r²SCAN relaxation of the glass in the DFT code, 6 runs (137 atoms): 147 to 1,502 s each on 16 vCPUs (AMD EPYC, Intel Xeon).", "levels of the glass in the DFT code, once with HSE06 and twice with dielectric-dependent PBE0, 6 runs (137 atoms): 474 to 1,198 s each on 16 vCPUs (AMD EPYC, Intel Xeon).", "melt and quench of the insulator on the channel with PET-MAD, 10 runs (308 atoms): 936 to 1,914 s each on 16 vCPUs (AMD EPYC, Intel Xeon).", "r²SCAN relaxation of the stack in the DFT code, 10 runs (404 atoms): 224 to 579 s each on 16 vCPUs (AMD EPYC, Intel Xeon)."]}